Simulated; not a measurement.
{"formula": "MgCo2Sn2", "space_group": "Pmmn", "property": "electric field gradients and quadrupole couplings", "method": {"name": "r²SCAN", "program": "dft", "known_error": "In our tests on 74 crystals, none a known magnet or with a U, 83 quadrupole couplings lay typically 10% from the measured ones, but small ones can be far off, and in four salts with nearly degenerate d orbitals Fe's Mössbauer splittings were mostly 1.6 to 3 times too large."}, "notes": ["The gradients are for atoms at rest. Vzz is the tensor's principal value of largest size. A coupling is the size of eQVzz/h, for the isotope's tabulated quadrupole moment Q (Stone, IAEA, INDC(NDS)-0833, 2021). A site's number counts its element's sites in the structure's order.", "Spin–orbit coupling is left out, which can move the gradients at and beside Sn. In our tests it moved some heavy elements' by next to nothing, and Bi's in Bi₂Se₃ by over half.", "The gradients are those of the magnetic state, whose order, uneven filling of the orbitals or slight distortion can give a site a gradient or an asymmetry that the structure's symmetry forbids. Where it makes a site's atoms differ, the largest is given. An NQR line leaves out the hyperfine field of that order, which would split it.", "The remaining notes are on the crystal's structure and ground state.", "r²SCAN puts the magnetic metals Cr, Fe and Co too low in energy beside many of their compounds, so one that has been made can seem unstable, most of all where that element is among its competing phases. r²SCAN puts grey tin, the reference for Sn, about 0.1 eV per atom too far below white tin, the metal (against the real difference in Mehl et al., arXiv:2010.07168). So a metal's formation energy can be about 0.1 eV too high for each Sn atom, as our fit to measured intermetallics also finds, with a wide scatter. That changes its energy above the hull only where elemental Sn is a competing phase.", "r²SCAN can give a metal moments that are too large, or that the real one lacks, and can choose the wrong order."], "caution": "Some of these results are doubtful; see the notes after them.", "values": {"sites": {"Mg": {"Vzz_1e21_V_per_m2": 1.31, "asymmetry": 0.46, "isotope": "25Mg", "quadrupole_coupling_size_MHz": 6.31, "highest_NQR_line_MHz": 1.82}, "Co1": {"Vzz_1e21_V_per_m2": -2.14, "asymmetry": 0.63, "Vzz_axis": "along c", "isotope": "59Co", "quadrupole_coupling_size_MHz": 21.7, "highest_NQR_line_MHz": 4.46}, "Co2": {"Vzz_1e21_V_per_m2": 1.34, "asymmetry": 0.71, "Vzz_axis": "along a", "isotope": "59Co", "quadrupole_coupling_size_MHz": 13.7, "highest_NQR_line_MHz": 2.77}, "Sn1": {"Vzz_1e21_V_per_m2": -8.34, "asymmetry": 0.2}, "Sn2": {"Vzz_1e21_V_per_m2": -13.1, "asymmetry": 0.25}}}, "structure": {"origin_choice": 2, "cell": {"a": 4.247, "b": 4.381, "c": 9.273}, "sites": [["Mg", "2a", 0.25, 0.25, 0.1713], ["Co", "2b", 0.25, 0.75, 0.0115], ["Co", "2b", 0.25, 0.75, 0.3357], ["Sn", "2a", 0.25, 0.25, 0.4895], ["Sn", "2a", 0.25, 0.25, 0.835]], "relaxed_in": "r²SCAN", "starting_structure": "a calculated one from the Alexandria database"}, "ground_state": {"method": "r²SCAN", "program": "dft", "energy_above_hull_meV_per_atom": 111, "magnetic_order": "antiferromagnetic"}, "notes_on_the_results": {"notes": ["By Löwdin's projections, Co1's d orbitals hold 8.05 electrons, and dxy + dx²−y² − (dxz + dyz)/2 − dz² is −0.10, with z along the axis of Vzz; Co2's d orbitals hold 8.10 electrons, and dxy + dx²−y² − (dxz + dyz)/2 − dz² is +0.04, with z along the axis of Vzz. These counts move charge from anions to cations, so they compare only between sites with like neighbours, and to about 0.03 electron. A positive imbalance makes Vzz more positive, but uneven p orbitals, which aren't counted, often outweigh it.", "At Mg, Sn1 and Sn2, a coarser mesh of k-points may change the gradient by up to a quarter, or by 0.04 × 10²¹ V/m² where it is small.", "The remaining notes are on the crystal's structure and ground state.", "In its magnetic order, a distortion strains the crystal by up to 0.8%, which is averaged out in the structure that is given."]}, "run_times": {"this_property": ["r²SCAN single point with electric field gradients, 2 runs (20 atoms, spin-polarised): 3.5 min (256 k-points) and 5.6 min (560 k-points) on 16 vCPUs (AMD EPYC).", "r²SCAN single point (20 atoms, 256 k-points, spin-polarised): 3.6 min on 16 vCPUs (AMD EPYC).", "Together these used 3.4 vCPU-hours."]}}